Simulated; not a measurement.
{"formula": "C13H9IN2O2", "space_group": "P-1", "property": "effective masses", "method": {"name": "r²SCAN+rVV10 without spin–orbit coupling or phonons, as the bare bands' conductivity masses, averaged over each edge's carriers at 300 K", "program": "The DFT code and BoltzTraP2 26.3.1"}, "notes": ["A carrier's mass is the harmonic mean over directions.", "The distance to the next band is the least at one k-point, among the states within 0.1 eV of the edge.", "A density-of-states mass gives the effective density of states at 300 K, and can lie under the conductivity mass where a band isn't parabolic.", "Spin–orbit coupling on its heavy atoms can change the masses markedly.", "Values are capped at 50 mₑ. A heavier mass is only rough, and the interpolation's noise can make it far too light.", "Coordinates of k are in the reciprocal axes of the conventional cell.", "The remaining notes are on the crystal's structure and ground state.", "In a crystal of molecules, the gap in r²SCAN+rVV10 was typically 35 to 45% narrower than by G₀W₀ in our tests."], "values": {"electron_mass_mₑ": 13, "electron_masses_by_direction_mₑ": {"along [1−10]": 6.0, "at 4° from [110]": 19, "normal to the ab plane": "over 50"}, "electron_density_of_states_mass_mₑ": 11, "effective_density_of_conduction_states_at_300_K_per_cm3": 9.6e+20, "conduction_bottom_at": "near k = (0.6, 0.18, 0.34)", "distance_to_the_next_conduction_band_eV": 0.0, "hole_mass_mₑ": 11, "hole_masses_by_direction_mₑ": {"at 5° from c": 4.9, "at 13° from b": 22, "at 13° from the normal to the bc plane": 43}, "hole_density_of_states_mass_mₑ": 11, "effective_density_of_valence_states_at_300_K_per_cm3": 9.4e+20, "valence_top_at": "near k = (0.22, 0.02, 0.08)", "distance_to_the_next_valence_band_eV": 0.0}, "structure": {"cell": {"a": 7.683, "b": 8.323, "c": 11.224, "alpha": 82.14, "beta": 70.78, "gamma": 61.46}, "sites": [["C", "2i", 0.0533, 0.3838, 0.2872], ["C", "2i", 0.0806, 0.2396, 0.5249], ["C", "2i", 0.0901, 0.7241, 0.5143], ["C", "2i", 0.1004, 0.1612, 0.6464], ["C", "2i", 0.1037, 0.653, 0.632], ["C", "2i", 0.2235, 0.3502, 0.3242], ["C", "2i", 0.2367, 0.2785, 0.4414], ["C", "2i", 0.241, 0.0728, 0.81], ["C", "2i", 0.2491, 0.9005, 0.83], ["C", "2i", 0.2513, 0.1572, 0.9057], ["C", "2i", 0.2642, 0.0724, 0.0201], ["C", "2i", 0.2654, 0.8184, 0.9447], ["C", "2i", 0.2734, 0.9005, 0.0409], ["H", "2i", -0.0037, 0.1018, 0.6958], ["H", "2i", 0.0404, 0.442, 0.1963], ["H", "2i", 0.2387, 0.6206, 0.6599], ["H", "2i", 0.2459, 0.8305, 0.7569], ["H", "2i", 0.2482, 0.2899, 0.8894], ["H", "2i", 0.2718, 0.139, 0.0934], ["H", "2i", 0.2914, 0.8292, 0.1276], ["H", "2i", 0.3434, 0.3827, 0.2621], ["H", "2i", 0.3683, 0.2504, 0.4719], ["O", "2i", 0.2711, 0.5723, 0.0696], ["O", "2i", 0.2806, 0.5617, 0.8758], ["N", "2i", 0.2283, 0.1618, 0.6961], ["N", "2i", 0.2735, 0.6383, 0.9647], ["I", "2i", 0.3465, 0.761, 0.3976]], "relaxed_in": "r²SCAN+rVV10", "starting_structure": "a measured one from the Crystallography Open Database"}, "ground_state": {"method": "r²SCAN+rVV10", "program": "dft", "energy_above_hull_meV_per_atom": 405, "magnetic_order": "none"}, "notes_on_the_results": {"notes": ["Electrons, whose edge lies at a point near k = (0.6, 0.18, 0.34): 6.04 mₑ along [1−10], 19.3 at 4° from [110] and 200 normal to the ab plane, with a harmonic mean of 13.5. Their density-of-states mass, with all bands and valleys, is 11.3 mₑ. At the edge's own wavevector, the next band lies 0.31 eV higher. Among the states within 0.1 eV of the edge, that vertical distance falls to zero."], "on_the_method": {"known_error": "We have no test on crystals of molecules or on bands as narrow as its electrons' and holes', whose masses depend strongly on the functional, and whose real carriers often hop as small polarons."}}, "run_times": {"this_property": ["r²SCAN+rVV10 single point with band energies, 6 runs (54 atoms, 18 k-points): from 11 s (bands at 2 k-points) to 82 s (bands at 320 k-points) on 16 vCPUs, summing to 4.3 min.", "BoltzTraP2, band interpolation and Boltzmann transport (54 atoms, 6 bands, 592 irreducible k-points): 5 s on 4 vCPUs (AMD EPYC).", "Together these used 69 vCPU-minutes."]}}